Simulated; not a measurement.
{"pair": "B–Ni", "atomic_numbers": [5, 28], "series": ["Short-range repulsion between B and another atom", "Short-range repulsion between Ni and another atom"], "about": "The energy of two neutral atoms as they're pushed together, over that of the separate atoms in the same method. It sets how an ion scatters and slows in plasma etching, sputtering and implantation. Each value is that of the lowest electronic state found with the nuclei at rest. A real collision can be too fast to stay in that state, and can eject electrons, and in a solid the neighbours change the last few eV.", "method": "All-electron calculations in PySCF, spin-unrestricted, with scalar relativity (spin-free X2C), Gaussian nuclei, density fitting and no spin–orbit coupling. The basis is Dyall's uncontracted all-electron triple-zeta one, to which we added even-tempered diffuse functions, and d and f functions in its gaps. It has no counterpoise correction. Of the functionals, r²SCAN is the main one, and only ωB97M-V has a term for dispersion.", "search": "At each distance r²SCAN searched the spins and the numbers of filled σ, π, δ and φ orbitals, in the like double-zeta basis, with real orbitals and the symmetry C2v. It moved one electron at a time, tried the neighbouring distances' configurations and orbitals, and tried opposite spins on the two atoms. The other methods ranked up to twelve of its configurations within 2 eV of its lowest, in that basis. Its own lowest few and each of theirs were then run in the triple-zeta basis, where each method gives its lowest. They all start from r²SCAN's orbitals, so they can miss a state that it puts higher or lacks, as where Hartree–Fock would part the two spins further, or slide into another of the same symmetry. No solution's stability was tested, so one may be a saddle point, and too high. For each free atom, up to eight within 2 eV were run in every method. A d-block atom was also run from every high-spin filling of its s and d orbitals, and of their hybrids. Under about 100 eV, Hartree–Fock then made a like search of its own for the pair, and gives the lower of its two results. MP2 and CCSD(T) weren't run on that search's states.", "correlated_methods": "CCSD(T) is unrestricted MP2 in the triple-zeta basis, plus the difference between CCSD(T) and MP2 in the double-zeta one, without its highest empty orbitals. For the pair it's the lowest over the configurations that are lowest in r²SCAN, ωB97M-V or MP2. A run with an amplitude over 0.6 has broken down, and isn't counted, for the pair or for an atom. CCSD(T) also needs the same Hartree–Fock determinant in both bases. So under 100 eV it isn't given where a jump in the difference between their MP2 correlation energies suggests otherwise, as at about 0.2% of points. MP2 and CCSD(T) correlate all 33 electrons.", "formulas": "ZBL, Kr–C and Molière aren't calculations of this pair. They're the general screened Coulomb formulas that simulators of sputtering and implantation use, with the last two on Firsov's screening length, as in SDTrimSP's manual (Mutzke et al., report IPP 2019-02).", "numerical_checks": "A sample of 89 pairs was searched again, about twice as widely. Atoms with open d shells are the hardest to search, and there is one such atom in 39 of those pairs, and two in 14. Of the sample's 1845 distances, the second search was over 0.05 eV lower at 5 (at worst by 0.08 eV, for Mg–La at 2.2 Å, or 4% of its energy of 2.11 eV), and the first at 4 (at worst by 0.12 eV, for Br–Zr at 2 Å, or 7.1% of its energy of -1.67 eV). At 24 test geometries of 12 pairs, a much finer grid, exact integrals on the same density, and dropping fewer nearly dependent functions each moved r²SCAN's repulsion by at most 0.004 eV, and at most 0.7%.", "lab_check": "This sort of pair hasn't been checked against measurements, which we have only for pairs of noble gases. Pairs of noble gases missed our check against 26 curves of 14 pairs, which were fitted to the scattering of fast beams between 1954 and 1974, and mostly come from one review (Leonas, Sov. Phys. Usp. 15, 266 (1973)). At the middles of those curves, from 0.4 to 78 eV, r²SCAN's closest approach is off by a mean 5.4% (the mark was 5%, the signed mean is +3.7% and the worst 13%), CCSD(T)'s by 5.4% and the ZBL formula's by 9.7%. In its changes between pairs, of a mean 0.61 Å, r²SCAN is off by 21% (the mark was a third), with the right sign in 219 of the 222 over 0.1 Å.", "doubts": ["Some of these results are doubtful; see the notes after them."], "free_atoms_in_r²SCAN": {"B": {"spin": 1, "highest_filled_level_eV": -4.58}, "Ni": {"spin": 2, "highest_filled_level_eV": -5.02}}, "energies_eV": [{"distance_Å": 0.1, "r²SCAN": 9938.6, "LDA": 9933.9, "PBE0": 9938.1, "ωB97M-V": 9940.2, "Hartree–Fock": 9941.3, "MP2": 9939.0, "CCSD(T)": 9938.9, "ZBL": 9927.6, "Kr–C": 10134.5, "Molière": 9677.7}, {"distance_Å": 0.125, "r²SCAN": 6923.0, "LDA": 6917.7, "PBE0": 6922.5, "ωB97M-V": 6924.7, "Hartree–Fock": 6926.1, "MP2": 6924.0, "CCSD(T)": 6923.8, "ZBL": 6905.2, "Kr–C": 7052.4, "Molière": 6747.5}, {"distance_Å": 0.15, "r²SCAN": 5038.5, "LDA": 5033.4, "PBE0": 5038.2, "ωB97M-V": 5040.2, "Hartree–Fock": 5041.4, "MP2": 5039.7, "CCSD(T)": 5039.4, "ZBL": 5041.1, "Kr–C": 5159.3, "Molière": 4943.4}, {"distance_Å": 0.2, "r²SCAN": 2876.2, "LDA": 2872.1, "PBE0": 2875.9, "ωB97M-V": 2877.3, "Hartree–Fock": 2877.4, "MP2": 2876.7, "CCSD(T)": 2876.1, "ZBL": 2950.2, "Kr–C": 3046.9, "Molière": 2932.2}, {"distance_Å": 0.25, "r²SCAN": 1763.1, "LDA": 1759.5, "PBE0": 1762.8, "ωB97M-V": 1763.9, "Hartree–Fock": 1763.3, "MP2": 1763.2, "CCSD(T)": 1762.4, "ZBL": 1872.2, "Kr–C": 1960.0, "Molière": 1905.2}, {"distance_Å": 0.3, "r²SCAN": 1148.8, "LDA": 1145.5, "PBE0": 1148.6, "ωB97M-V": 1149.6, "Hartree–Fock": 1148.9, "MP2": 1148.9, "CCSD(T)": 1148.2, "ZBL": 1253.9, "Kr–C": 1332.7, "Molière": 1317.7}, {"distance_Å": 0.35, "r²SCAN": 789.1, "LDA": 785.9, "PBE0": 789.1, "ωB97M-V": 790.1, "Hartree–Fock": 789.6, "MP2": 789.4, "CCSD(T)": 788.9, "ZBL": 873.7, "Kr–C": 942.2, "Molière": 953.6}, {"distance_Å": 0.4, "r²SCAN": 563.8, "LDA": 560.8, "PBE0": 564.0, "ωB97M-V": 565.1, "Hartree–Fock": 565.2, "MP2": 564.7, "CCSD(T)": 564.4, "ZBL": 627.7, "Kr–C": 685.8, "Molière": 713.7}, {"distance_Å": 0.45, "r²SCAN": 411.3, "LDA": 408.4, "PBE0": 411.5, "ωB97M-V": 412.7, "Hartree–Fock": 413.7, "MP2": 412.5, "CCSD(T)": 412.4, "ZBL": 462.4, "Kr–C": 510.6, "Molière": 547.8}, {"distance_Å": 0.5, "r²SCAN": 301.5, "LDA": 298.7, "PBE0": 301.8, "ωB97M-V": 302.8, "Hartree–Fock": 304.6, "MP2": 302.6, "CCSD(T)": 302.7, "ZBL": 347.7, "Kr–C": 387.3, "Molière": 428.8}, {"distance_Å": 0.6, "r²SCAN": 162.0, "LDA": 158.9, "PBE0": 162.2, "ωB97M-V": 162.7, "Hartree–Fock": 166.4, "MP2": 161.9, "CCSD(T)": 162.8, "ZBL": 206.5, "Kr–C": 233.0, "Molière": 273.9}, {"distance_Å": 0.7, "r²SCAN": 86.44, "LDA": 83.89, "PBE0": 86.54, "ωB97M-V": 86.97, "Hartree–Fock": 90.61, "MP2": 86.1, "CCSD(T)": 86.96, "ZBL": 129.1, "Kr–C": 146.9, "Molière": 181.8}, {"distance_Å": 0.8, "r²SCAN": 46.51, "LDA": 44.34, "PBE0": 46.68, "ωB97M-V": 47.01, "Hartree–Fock": 50.76, "MP2": 45.89, "CCSD(T)": 46.96, "ZBL": 83.8, "Kr–C": 96.04, "Molière": 123.8}, {"distance_Å": 0.9, "r²SCAN": 25.14, "LDA": 23.18, "PBE0": 25.41, "ωB97M-V": 25.66, "Hartree–Fock": 29.83, "MP2": 24.27, "CCSD(T)": 25.62, "ZBL": 56.03, "Kr–C": 64.67, "Molière": 85.87}, {"distance_Å": 1.0, "r²SCAN": 13.15, "LDA": 11.31, "PBE0": 13.52, "ωB97M-V": 13.73, "Hartree–Fock": 18.43, "MP2": 11.98, "CCSD(T)": 13.68, "ZBL": 38.35, "Kr–C": 44.57, "Molière": 60.37}, {"distance_Å": 1.1, "r²SCAN": 6.061, "LDA": 4.279, "PBE0": 6.536, "ωB97M-V": 6.729, "Hartree–Fock": 11.98, "MP2": 4.548, "CCSD(T)": 6.643, "ZBL": 26.76, "Kr–C": 31.31, "Molière": 42.89}, {"distance_Å": 1.2, "r²SCAN": 1.726, "LDA": -0.021, "PBE0": 2.296, "ωB97M-V": 2.493, "Hartree–Fock": 8.186, "CCSD(T)": 2.411, "ZBL": 18.98, "Kr–C": 22.34, "Molière": 30.74}, {"distance_Å": 1.3, "r²SCAN": -0.924, "LDA": -2.643, "PBE0": -0.277, "ωB97M-V": -0.063, "Hartree–Fock": 5.711, "MP2": -3.427, "CCSD(T)": -0.336, "ZBL": 13.66, "Kr–C": 16.13, "Molière": 22.19}, {"distance_Å": 1.4, "r²SCAN": -2.476, "LDA": -4.167, "PBE0": -1.774, "ωB97M-V": -1.542, "Hartree–Fock": 4.01, "MP2": -5.426, "CCSD(T)": -1.943, "ZBL": 9.956, "Kr–C": 11.77, "Molière": 16.11}], "closest_approach": {"about": "The turning point of a head-on collision with that energy in the centre-of-mass frame, by interpolating each method's energies.", "values": [{"energy_eV": 1, "distance_Å": {"r²SCAN": 1.223, "LDA": 1.171, "PBE0": 1.244, "ωB97M-V": 1.252, "MP2": 1.198, "CCSD(T)": 1.245, "ZBL": 2.254, "Kr–C": 2.256, "Molière": 2.324}, "formulas'_errors_in_%_of_r²SCAN's_distance": {"ZBL": 84.4, "Kr–C": 84.5, "Molière": 90.1}, "of_the_methods_but_Hartree–Fock": {"spread_in_%_of_r²SCAN's_distance": 6.6, "against_ZBL": "all stop the atoms closer together"}}, {"energy_eV": 3, "distance_Å": {"r²SCAN": 1.165, "LDA": 1.125, "PBE0": 1.18, "ωB97M-V": 1.185, "MP2": 1.139, "CCSD(T)": 1.183, "ZBL": 1.816, "Kr–C": 1.862, "Molière": 1.949}, "formulas'_errors_in_%_of_r²SCAN's_distance": {"ZBL": 55.9, "Kr–C": 59.8, "Molière": 67.3}, "of_the_methods_but_Hartree–Fock": {"spread_in_%_of_r²SCAN's_distance": 5.2, "against_ZBL": "all stop the atoms closer together"}}, {"energy_eV": 10, "distance_Å": {"r²SCAN": 1.038, "LDA": 1.015, "PBE0": 1.044, "ωB97M-V": 1.047, "Hartree–Fock": 1.146, "MP2": 1.022, "CCSD(T)": 1.046, "ZBL": 1.399, "Kr–C": 1.453, "Molière": 1.552}, "formulas'_errors_in_%_of_r²SCAN's_distance": {"ZBL": 34.7, "Kr–C": 39.9, "Molière": 49.5}, "of_the_methods_but_Hartree–Fock": {"spread_in_%_of_r²SCAN's_distance": 3.1, "against_ZBL": "all stop the atoms closer together"}}, {"energy_eV": 30, "distance_Å": {"r²SCAN": 0.871, "LDA": 0.861, "PBE0": 0.873, "ωB97M-V": 0.874, "Hartree–Fock": 0.899, "MP2": 0.867, "CCSD(T)": 0.874, "ZBL": 1.068, "Kr–C": 1.112, "Molière": 1.207}, "formulas'_errors_in_%_of_r²SCAN's_distance": {"ZBL": 22.5, "Kr–C": 27.7, "Molière": 38.5}, "of_the_methods_but_Hartree–Fock": {"spread_in_%_of_r²SCAN's_distance": 1.5, "against_ZBL": "all stop the atoms closer together"}}, {"energy_eV": 100, "distance_Å": {"r²SCAN": 0.677, "LDA": 0.672, "PBE0": 0.677, "ωB97M-V": 0.678, "Hartree–Fock": 0.683, "MP2": 0.676, "CCSD(T)": 0.678, "ZBL": 0.758, "Kr–C": 0.79, "Molière": 0.858}, "formulas'_errors_in_%_of_r²SCAN's_distance": {"ZBL": 12.0, "Kr–C": 16.8, "Molière": 26.8}, "of_the_methods_but_Hartree–Fock": {"spread_in_%_of_r²SCAN's_distance": 0.8, "against_ZBL": "all stop the atoms closer together"}}, {"energy_eV": 300, "distance_Å": {"r²SCAN": 0.501, "LDA": 0.4993, "PBE0": 0.501, "ωB97M-V": 0.501, "Hartree–Fock": 0.502, "MP2": 0.501, "CCSD(T)": 0.501, "ZBL": 0.527, "Kr–C": 0.549, "Molière": 0.579}, "formulas'_errors_in_%_of_r²SCAN's_distance": {"ZBL": 5.3, "Kr–C": 9.6, "Molière": 15.6}, "of_the_methods_but_Hartree–Fock": {"spread_in_%_of_r²SCAN's_distance": 0.4, "against_ZBL": "all stop the atoms closer together"}}, {"energy_eV": 1000, "distance_Å": {"r²SCAN": 0.3178, "LDA": 0.3173, "PBE0": 0.3178, "ωB97M-V": 0.3179, "Hartree–Fock": 0.3178, "MP2": 0.3178, "CCSD(T)": 0.3177, "ZBL": 0.3308, "Kr–C": 0.3411, "Molière": 0.3423}, "formulas'_errors_in_%_of_r²SCAN's_distance": {"ZBL": 4.1, "Kr–C": 7.3, "Molière": 7.7}, "of_the_methods_but_Hartree–Fock": {"spread_in_%_of_r²SCAN's_distance": 0.2, "against_ZBL": "all stop the atoms closer together"}}, {"energy_eV": 3000, "distance_Å": {"r²SCAN": 0.1959, "LDA": 0.1958, "PBE0": 0.1959, "ωB97M-V": 0.196, "Hartree–Fock": 0.196, "MP2": 0.196, "CCSD(T)": 0.1959, "ZBL": 0.1983, "Kr–C": 0.2016, "Molière": 0.1976}, "formulas'_errors_in_%_of_r²SCAN's_distance": {"ZBL": 1.2, "Kr–C": 2.9, "Molière": 0.8}, "of_the_methods_but_Hartree–Fock": {"spread_in_%_of_r²SCAN's_distance": 0.1, "against_ZBL": "all stop the atoms closer together"}}]}, "momentum_transfer_cross_section": {"about": "The classical scattering integral of 1 − cos θ over the impact area, at that energy in the centre-of-mass frame, by our own quadrature. A calculated curve counts only where it's positive, so the pair's attraction is left out. The nuclear stopping is the energy that the moving atom loses to one at rest, integrated over the impact area, and so is that area times half its loss in a head-on collision. It's for the elements' mean masses, and leaves out electronic stopping.", "values": [{"energy_eV": 100, "area_Å²": {"r²SCAN": 1.71, "LDA": 1.69, "PBE0": 1.71, "ωB97M-V": 1.71, "MP2": 1.71, "CCSD(T)": 1.71, "ZBL": 2.26, "Kr–C": 2.46, "Molière": 2.92}, "formulas'_errors_in_%_of_r²SCAN's_area": {"ZBL": 32.3, "Kr–C": 43.9, "Molière": 70.7}, "nuclear_stopping": {"B on Ni": {"energy_in_the_laboratory_eV": 118, "eV_Å²": {"r²SCAN": 53.2, "ZBL": 70.4}}, "Ni on B": {"energy_in_the_laboratory_eV": 643, "eV_Å²": {"r²SCAN": 289.0, "ZBL": 382.0}}}}, {"energy_eV": 300, "area_Å²": {"r²SCAN": 0.993, "LDA": 0.985, "PBE0": 0.993, "ωB97M-V": 0.995, "MP2": 0.995, "CCSD(T)": 0.995, "ZBL": 1.14, "Kr–C": 1.24, "Molière": 1.43}, "formulas'_errors_in_%_of_r²SCAN's_area": {"ZBL": 15.2, "Kr–C": 25.2, "Molière": 44.2}, "nuclear_stopping": {"B on Ni": {"energy_in_the_laboratory_eV": 355, "eV_Å²": {"r²SCAN": 92.7, "ZBL": 107.0}}, "Ni on B": {"energy_in_the_laboratory_eV": 1929, "eV_Å²": {"r²SCAN": 503.0, "ZBL": 580.0}}}}, {"energy_eV": 1000, "area_Å²": {"r²SCAN": 0.444, "LDA": 0.443, "PBE0": 0.444, "ωB97M-V": 0.445, "MP2": 0.445, "CCSD(T)": 0.445, "ZBL": 0.481, "Kr–C": 0.517, "Molière": 0.546}, "formulas'_errors_in_%_of_r²SCAN's_area": {"ZBL": 8.2, "Kr–C": 16.3, "Molière": 22.9}, "nuclear_stopping": {"B on Ni": {"energy_in_the_laboratory_eV": 1184, "eV_Å²": {"r²SCAN": 138.0, "ZBL": 149.0}}, "Ni on B": {"energy_in_the_laboratory_eV": 6430, "eV_Å²": {"r²SCAN": 750.0, "ZBL": 812.0}}}}, {"energy_eV": 3000, "area_Å²": {"r²SCAN": 0.18, "LDA": 0.18, "PBE0": 0.18, "ωB97M-V": 0.18, "MP2": 0.18, "CCSD(T)": 0.18, "ZBL": 0.189, "Kr–C": 0.199, "Molière": 0.196}, "formulas'_errors_in_%_of_r²SCAN's_area": {"ZBL": 5.2, "Kr–C": 10.4, "Molière": 8.9}, "nuclear_stopping": {"B on Ni": {"energy_in_the_laboratory_eV": 3553, "eV_Å²": {"r²SCAN": 168.0, "ZBL": 177.0}}, "Ni on B": {"energy_in_the_laboratory_eV": 19289, "eV_Å²": {"r²SCAN": 911.0, "ZBL": 958.0}}}}]}, "electronic_states": {"about": "In r²SCAN. The screening is the energy as a share of the bare nuclei's repulsion. The spin is the excess of electrons with one spin over those with the other, or 2S. Where S² is well over S(S + 1), the determinant mixes several spin states, and its spin needn't be the true ground state's. Other methods' spins are given where their lowest configuration's differs. A dipole is positive if the second atom's end is. The next configuration's energy is over the lowest's, and is given only where one that was run lies within 1 eV. It has to differ in its numbers of σ, π, δ or φ electrons, or of doubly filled orbitals.", "values": [{"distance_Å": 0.1, "screening": 0.493, "electrons": "15 σ, 14 π, 4 δ", "spin": 3, "S²": 3.75, "highest_filled_level_eV": -5.67, "dipole_D": -0.1, "next_configuration_eV": 0.89, "starts_tried": 9}, {"distance_Å": 0.125, "screening": 0.429, "electrons": "15 σ, 14 π, 4 δ", "spin": 3, "S²": 3.75, "highest_filled_level_eV": -5.59, "dipole_D": 0.06, "next_configuration_eV": 0.85, "starts_tried": 10}, {"distance_Å": 0.15, "screening": 0.375, "electrons": "15 σ, 14 π, 4 δ", "spin": 3, "S²": 3.75, "highest_filled_level_eV": -5.49, "dipole_D": 0.24, "next_configuration_eV": 0.67, "starts_tried": 10}, {"distance_Å": 0.2, "screening": 0.285, "electrons": "15 σ, 14 π, 4 δ", "spin": 3, "S²": 3.75, "highest_filled_level_eV": -5.22, "dipole_D": 0.4, "spin_in_other_methods": {"LDA": 1, "ωB97M-V": 1, "CCSD(T)": 1}, "next_configuration_eV": 0.23, "starts_tried": 10}, {"distance_Å": 0.25, "screening": 0.219, "electrons": "15 σ, 14 π, 4 δ", "spin": 3, "S²": 3.75, "highest_filled_level_eV": -5.03, "dipole_D": 0.25, "spin_in_other_methods": {"LDA": 1, "PBE0": 1, "ωB97M-V": 1, "MP2": 1, "CCSD(T)": 1}, "next_configuration_eV": 0.06, "starts_tried": 10}, {"distance_Å": 0.3, "screening": 0.171, "electrons": "15 σ, 14 π, 4 δ", "spin": 3, "S²": 3.75, "highest_filled_level_eV": -4.95, "dipole_D": -0.02, "spin_in_other_methods": {"LDA": 1, "PBE0": 1, "ωB97M-V": 1, "CCSD(T)": 1}, "next_configuration_eV": 0.11, "starts_tried": 10}, {"distance_Å": 0.35, "screening": 0.137, "electrons": "15 σ, 14 π, 4 δ", "spin": 3, "S²": 3.75, "highest_filled_level_eV": -4.92, "dipole_D": -0.32, "spin_in_other_methods": {"LDA": 1, "ωB97M-V": 1, "CCSD(T)": 1}, "next_configuration_eV": 0.22, "starts_tried": 10}, {"distance_Å": 0.4, "screening": 0.112, "electrons": "15 σ, 14 π, 4 δ", "spin": 3, "S²": 3.75, "highest_filled_level_eV": -4.89, "dipole_D": -0.64, "spin_in_other_methods": {"LDA": 1, "ωB97M-V": 1, "CCSD(T)": 1}, "next_configuration_eV": 0.33, "starts_tried": 10}, {"distance_Å": 0.45, "screening": 0.0918, "electrons": "15 σ, 14 π, 4 δ", "spin": 3, "S²": 3.75, "highest_filled_level_eV": -4.84, "dipole_D": -0.98, "spin_in_other_methods": {"LDA": 1}, "next_configuration_eV": 0.41, "starts_tried": 11}, {"distance_Å": 0.5, "screening": 0.0748, "electrons": "15 σ, 14 π, 4 δ", "spin": 3, "S²": 3.75, "highest_filled_level_eV": -4.79, "dipole_D": -1.26, "spin_in_other_methods": {"LDA": 1}, "next_configuration_eV": 0.45, "starts_tried": 12}, {"distance_Å": 0.6, "screening": 0.0482, "electrons": "16 σ, 13 π, 4 δ", "spin": 1, "S²": 0.81, "highest_filled_level_eV": -4.19, "dipole_D": -1.73, "spin_in_other_methods": {"Hartree–Fock": 3}, "next_configuration_eV": 0.41, "starts_tried": 12}, {"distance_Å": 0.7, "screening": 0.03, "electrons": "17 σ, 12 π, 4 δ", "spin": 1, "S²": 0.76, "highest_filled_level_eV": -3.73, "dipole_D": -0.53, "next_configuration_eV": 0.43, "starts_tried": 9}, {"distance_Å": 0.8, "screening": 0.0185, "electrons": "17 σ, 12 π, 4 δ", "spin": 1, "S²": 0.76, "highest_filled_level_eV": -3.86, "dipole_D": -0.45, "next_configuration_eV": 0.82, "starts_tried": 6}, {"distance_Å": 0.9, "screening": 0.0112, "electrons": "17 σ, 12 π, 4 δ", "spin": 1, "S²": 0.76, "highest_filled_level_eV": -4.01, "dipole_D": -0.37, "next_configuration_eV": 0.99, "starts_tried": 6}, {"distance_Å": 1.0, "screening": 0.00652, "electrons": "17 σ, 12 π, 4 δ", "spin": 1, "S²": 0.76, "highest_filled_level_eV": -4.17, "dipole_D": -0.18, "starts_tried": 6}, {"distance_Å": 1.1, "screening": 0.00331, "electrons": "17 σ, 12 π, 4 δ", "spin": 1, "S²": 0.76, "highest_filled_level_eV": -4.35, "dipole_D": 0.1, "starts_tried": 6}, {"distance_Å": 1.2, "screening": 0.00103, "electrons": "17 σ, 12 π, 4 δ", "spin": 1, "S²": 0.76, "highest_filled_level_eV": -4.51, "dipole_D": 0.41, "starts_tried": 11}, {"distance_Å": 1.3, "screening": -0.000596, "electrons": "17 σ, 12 π, 4 δ", "spin": 1, "S²": 0.76, "highest_filled_level_eV": -4.66, "dipole_D": 0.73, "starts_tried": 14}, {"distance_Å": 1.4, "screening": -0.00172, "electrons": "17 σ, 12 π, 4 δ", "spin": 1, "S²": 0.77, "highest_filled_level_eV": -4.77, "dipole_D": 1.03, "starts_tried": 14}]}, "convergence_with_the_basis": [{"distance_Å": 0.2, "r²SCAN_eV": {"double_zeta": 2886.4, "triple_zeta": 2876.2, "quadruple_zeta": 2875.5}, "triple_over_quadruple_in_%": 0.0}, {"distance_Å": 0.5, "r²SCAN_eV": {"double_zeta": 305.2, "triple_zeta": 301.5, "quadruple_zeta": 301.2}, "triple_over_quadruple_in_%": 0.1}, {"distance_Å": 0.9, "r²SCAN_eV": {"double_zeta": 25.93, "triple_zeta": 25.14, "quadruple_zeta": 25.09}, "triple_over_quadruple_in_%": 0.2}, {"distance_Å": 1.2, "r²SCAN_eV": {"double_zeta": 2.04, "triple_zeta": 1.726, "quadruple_zeta": 1.71}, "triple_over_quadruple_in_%": 1.0}], "against_VASP": {"about": "How close VASP's PAW files can come. These are other runs than those above: r²SCAN without spin and with Fermi smearing of 0.3 eV, for the pair and its atoms, so that both codes treat spin and occupations alike. The values are free energies. VASP had its PBE-made files, a cubic box of 11 Å and the stated cutoff. Its error is against PySCF with all electrons, and includes those of its frozen cores, its overlapping spheres, its cutoff and its box, and that of PySCF's basis. The box's reached 3.5% in tests with Cs, at 3 eV. VASP's error is given as a percentage only where the all-electron repulsion is over 3 eV. A null is a run that didn't converge or finish, as VASP's may not where its spheres overlap far.", "values": [{"distance_Å": 0.6, "all_electrons_eV": 161.5, "VASP_eV": {"B and Ni at 400 eV": 139.0, "B and Ni_pv at 400 eV": 195.1, "B_h_GW and Ni_sv_GW at 900 eV": 91.27}, "error_in_%": {"B and Ni at 400 eV": -13.9, "B and Ni_pv at 400 eV": 20.8, "B_h_GW and Ni_sv_GW at 900 eV": -43.5}}, {"distance_Å": 0.7, "all_electrons_eV": 85.99, "VASP_eV": {"B and Ni at 400 eV": 82.09, "B and Ni_pv at 400 eV": 105.1, "B_h_GW and Ni_sv_GW at 900 eV": 51.02}, "error_in_%": {"B and Ni at 400 eV": -4.5, "B and Ni_pv at 400 eV": 22.2, "B_h_GW and Ni_sv_GW at 900 eV": -40.7}}, {"distance_Å": 0.8, "all_electrons_eV": 46.17, "VASP_eV": {"B and Ni at 400 eV": 48.28, "B and Ni_pv at 400 eV": 54.77, "B_h_GW and Ni_sv_GW at 900 eV": 31.77}, "error_in_%": {"B and Ni at 400 eV": 4.6, "B and Ni_pv at 400 eV": 18.6, "B_h_GW and Ni_sv_GW at 900 eV": -31.2}}, {"distance_Å": 0.9, "all_electrons_eV": 24.84, "VASP_eV": {"B and Ni at 400 eV": 27.68, "B and Ni_pv at 400 eV": 28.04, "B_h_GW and Ni_sv_GW at 900 eV": 20.09}, "error_in_%": {"B and Ni at 400 eV": 11.4, "B and Ni_pv at 400 eV": 12.9, "B_h_GW and Ni_sv_GW at 900 eV": -19.1}}, {"distance_Å": 1.0, "all_electrons_eV": 12.86, "VASP_eV": {"B and Ni at 400 eV": 15.18, "B and Ni_pv at 400 eV": 14.13, "B_h_GW and Ni_sv_GW at 900 eV": 11.68}, "error_in_%": {"B and Ni at 400 eV": 18.0, "B and Ni_pv at 400 eV": 9.8, "B_h_GW and Ni_sv_GW at 900 eV": -9.2}}, {"distance_Å": 1.1, "all_electrons_eV": 5.782, "VASP_eV": {"B and Ni at 400 eV": 7.466, "B and Ni_pv at 400 eV": 6.554, "B_h_GW and Ni_sv_GW at 900 eV": 5.615}, "error_in_%": {"B and Ni at 400 eV": 29.1, "B and Ni_pv at 400 eV": 13.4, "B_h_GW and Ni_sv_GW at 900 eV": -2.9}}, {"distance_Å": 1.2, "all_electrons_eV": 1.448, "VASP_eV": {"B and Ni at 400 eV": 2.582, "B and Ni_pv at 400 eV": 2.059, "B_h_GW and Ni_sv_GW at 900 eV": 1.484}}, {"distance_Å": 1.3, "all_electrons_eV": -1.205, "VASP_eV": {"B and Ni at 400 eV": -0.501, "B and Ni_pv at 400 eV": -0.778, "B_h_GW and Ni_sv_GW at 900 eV": -1.154}}, {"distance_Å": 1.4, "all_electrons_eV": -2.767, "VASP_eV": {"B and Ni at 400 eV": -2.361, "B and Ni_pv at 400 eV": -2.524, "B_h_GW and Ni_sv_GW at 900 eV": -2.724}}, {"distance_Å": 1.5, "all_electrons_eV": -3.605, "VASP_eV": {"B and Ni at 400 eV": -3.386, "B and Ni_pv at 400 eV": -3.481, "B_h_GW and Ni_sv_GW at 900 eV": -3.57}}, {"distance_Å": 1.6, "all_electrons_eV": -3.969, "VASP_eV": {"B and Ni at 400 eV": -3.85, "B and Ni_pv at 400 eV": -3.9, "B_h_GW and Ni_sv_GW at 900 eV": -3.939}}, {"distance_Å": 1.8, "all_electrons_eV": -3.914, "VASP_eV": {"B and Ni at 400 eV": -3.867, "B and Ni_pv at 400 eV": -3.887, "B_h_GW and Ni_sv_GW at 900 eV": -3.89}}]}, "notes_on_the_results": {"doubts": ["The free Ni atom was run several times, for different pairs, and ended in determinants within 0.001 eV of each other, which differ in how its open shell is filled. Their highest filled levels run from -5.02 to -4.99 eV, so that level is unsure by 0.6%.", "At 1, 1.1, 1.3, 1.4 Å MP2 is over 1.5 eV and over 10% from CCSD(T), so its second order isn't enough there."]}, "run_times": ["a free atom's levels in PySCF, in r²SCAN and then Hartree–Fock, to choose its frozen core, 2 runs (1 atoms): 2 to 14 s each on 16 vCPUs (AMD EPYC).", "all-electron runs of a free atom in PySCF: a search of its configurations in r²SCAN, and then LDA, PBE0, ωB97M-V, Hartree–Fock, MP2 and CCSD(T), 2 runs (1 atoms): 6 to 200 s each on 16 vCPUs (AMD EPYC).", "all-electron runs of the pair at each distance in PySCF: a search of its configurations in r²SCAN, and then LDA, PBE0, ωB97M-V, Hartree–Fock, MP2 and CCSD(T) (2 atoms): 2,344 s on 16 vCPUs (AMD EPYC).", "a search of the pair's configurations, in all-electron Hartree–Fock in PySCF (2 atoms): 234 s on 16 vCPUs (Intel Xeon).", "all-electron runs of a free atom in PySCF, from each high-spin filling of its s and d orbitals: r²SCAN, LDA, PBE0, ωB97M-V, Hartree–Fock, MP2 and CCSD(T) (1 atoms): 283 s on 16 vCPUs (Intel Xeon).", "all-electron r²SCAN single points without spin in PySCF, of the pair and its atoms (2 atoms): 57 s on 16 vCPUs (AMD EPYC)."]}